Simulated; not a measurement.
{"material": "amorphous Sb₅₂S₄₈", "family": "selector and phase-change alloys", "design": {"base": "Sb", "second": "S", "second_percent": 48, "third": null, "third_percent": 0, "fourth": null, "fourth_percent": 0}, "nominal_atomic_percent": {"S": 48.0, "Sb": 52.0}, "method": "One cell of this glass, which learned potentials quenched from the melt and DFT then relaxed. One cell's values scatter about the glass's. The melts were cooled under a load, which was chosen to bring six trial glasses near their measured densities. So fast a quench leaves more disorder than a real glass has, and the composition may really crystallise or unmix. VASP then calculated the cells in r²SCAN+rVV10 at one k-point, without spin. A cell counts as relaxed if no force is over 0.15 eV/Å. A learned potential proposes how the ions follow a strain or a field, and directions in which it slides are pinned. That can leave one cell's modulus a fifth too high. The moduli are Voigt's averages, an upper bound. Neighbours are counted within 0.4 Å of the sum of their covalent radii but not across four-membered rings, and their means are over the atoms. The mean bond length averages each kind of bond's median. The formation energy is from the elements' crystals and molecules, whose runs had their own cutoff and k-meshes, with no correction. The electrons' responses are plain r²SCAN's. The spectrum is of independent electrons on a finer mesh, with the empty bands raised by HSE06's shift. Tauc's line is fitted where α is 100,000 to 400,000 per cm. The index is at 1550 nm, from that spectrum alone. The index leaves out the defects' absorption, below the Tauc gap or under 0.25 eV in r²SCAN. A nearly gapless cell's index can be a fifth from the others'.", "check_against_measurements": {"summary": "Against measurements on chalcogenide films and glasses, this method's mean error, and its root-mean-square error in a change, were: density 3% low and 4% (32 cases, and 1 with no value); Young's modulus 14% low and 20% (32 cases); index 7% high and 11% (18 cases); dielectric constant κ 4% high and 24% (8 cases, and 2 with no value); Tauc gap 22% low and 29% (27 cases). Over amorphous materials of all sorts, they were 1% high and 2% for 50 bond lengths, and 1% high and 13% for 53 coordination numbers. Between like materials the Tauc gap did no better than predicting no change. There were too few cases to judge dielectric constant κ. No formation energy or thermal conductivity was compared.", "properties": {"density": {"bar": "met", "least_change_taken_as_resolved": "10%"}, "Young's modulus": {"bar": "missed, with an error in a change of 20%, against a bar of 13% and 44% for predicting no change", "least_change_taken_as_resolved": "22%"}, "refractive index": {"bar": "missed, with an error in a change of 11%, against a bar of 3.5% and 22% for predicting no change", "least_change_taken_as_resolved": "13%"}, "mean bond length": {"bar": "missed, with an error in a change of 2.7% among films, against a bar of 2% and 22% for predicting no change", "least_change_taken_as_resolved": "4%"}, "mean coordination number": {"bar": "missed, with an error in a change of 13% (15% among films), against a bar of 10% and 69% for predicting no change", "least_change_taken_as_resolved": "17%"}}, "failed": {"Tauc gap, between like materials": "an error in a change of 29%, against a bar of 9% and 24% for predicting no change"}}, "atoms_in_the_cell": {"S": 48, "Sb": 52}, "density_g_per_cm3": 4.591, "mean_coordination": 2.64, "mean_bond_length_angstrom": 2.598, "formation_energy_ev_per_atom": -0.133, "refractive_index": 3.453, "tauc_gap_ev": 0.96, "hse06_gap_between_levels_at_gamma_ev": 1.231, "failures": ["It gave no response to a field. The electrons didn't reach self-consistency.", "It gave no elastic constants. They came out unstable, which this method's noise can cause."], "structure_from_the_learned_potential": {"cubic_cell_side_angstrom": 14.105, "positions_angstrom": {"S": [[11.022, 13.062, 12.965], [2.611, 1.847, 5.027], [1.574, 4.684, 14.065], [11.45, 13.797, 4.558], [7.081, 3.235, 1.081], [8.392, 0.394, 10.932], [11.296, 9.081, 10.411], [3.838, 4.81, 3.737], [0.363, 13.538, 6.827], [5.8, 0.607, 6.114], [4.402, 9.765, 12.395], [5.939, 13.87, 1.854], [6.757, 6.474, 1.617], [10.899, 5.604, 11.704], [6.215, 5.498, 8.456], [13.617, 10.275, 12.797], [2.182, 6.032, 8.701], [8.261, 9.983, 5.687], [1.83, 7.604, 4.152], [5.25, 1.179, 12.444], [7.258, 4.759, 4.887], [12.617, 10.369, 7.268], [0.007, 3.759, 11.132], [5.116, 11.237, 6.981], [9.392, 8.466, 2.102], [8.3, 12.957, 7.728], [14.036, 1.525, 13.968], [8.442, 11.607, 0.313], [3.339, 1.594, 1.432], [0.836, 8.786, 9.709], [1.934, 10.382, 6.711], [0.496, 4.666, 5.81], [3.516, 7.364, 1.016], [10.215, 2.413, 13.401], [1.263, 2.328, 8.357], [5.983, 9.986, 2.456], [3.758, 4.141, 11.091], [11.502, 1.279, 7.587], [12.097, 2.719, 2.407], [3.379, 12.682, 4.138], [5.592, 12.34, 10.511], [12.12, 10.977, 1.92], [0.297, 14.078, 2.969], [8.107, 2.63, 7.955], [10.734, 3.702, 5.485], [12.57, 6.201, 8.537], [11.139, 12.73, 9.562], [9.137, 0.601, 2.279]], "Sb": [[2.312, 10.635, 1.512], [7.525, 7.303, 5.264], [11.53, 9.571, 14.084], [3.349, 13.956, 6.279], [4.918, 5.453, 0.233], [0.215, 12.106, 0.229], [1.024, 2.111, 2.034], [8.825, 4.448, 13.787], [12.238, 6.037, 3.149], [11.957, 0.228, 2.126], [5.288, 7.693, 3.161], [3.134, 1.067, 9.433], [6.113, 3.755, 6.737], [9.078, 5.85, 10.003], [5.54, 7.57, 7.341], [2.218, 13.159, 12.564], [3.728, 10.456, 5.059], [1.843, 12.533, 9.856], [0.445, 7.433, 7.628], [5.045, 12.805, 12.885], [9.55, 9.576, 7.857], [8.012, 8.041, 11.458], [12.324, 0.091, 11.204], [10.003, 6.899, 6.825], [5.619, 6.41, 11.696], [10.25, 10.224, 3.606], [0.238, 9.073, 2.867], [7.297, 4.057, 11.381], [7.923, 12.575, 2.532], [13.406, 3.889, 13.496], [6.958, 9.331, 9.151], [2.35, 8.766, 13.428], [13.137, 1.187, 5.654], [12.707, 7.062, 10.837], [4.476, 2.441, 3.466], [7.511, 0.981, 0.297], [1.323, 5.292, 3.524], [4.027, 10.48, 10.01], [13.218, 7.361, 0.76], [13.214, 10.64, 9.734], [6.707, 0.56, 8.579], [9.426, 12.24, 11.269], [10.115, 4.011, 3.133], [11.88, 8.187, 4.981], [7.541, 9.299, 0.649], [2.493, 4.086, 7.135], [9.642, 1.559, 6.049], [2.867, 1.975, 12.213], [10.197, 2.127, 10.943], [14.076, 11.433, 5.621], [1.779, 5.456, 11.6], [6.992, 12.282, 5.763]]}}, "structure_relaxed_by_dft": {"cubic_cell_side_angstrom": 14.172, "positions_angstrom": {"S": [[11.031, 13.058, 13.109], [2.501, 1.704, 5.151], [1.764, 4.82, 14.062], [11.327, 13.866, 4.641], [7.014, 3.166, 1.025], [8.503, 0.392, 10.988], [11.501, 8.956, 10.57], [3.755, 4.696, 3.786], [0.178, 13.521, 6.999], [5.698, 0.713, 6.368], [4.021, 9.903, 12.022], [5.88, 13.817, 1.502], [6.822, 6.42, 1.532], [11.092, 5.758, 12.051], [6.832, 5.951, 8.38], [13.867, 10.265, 12.791], [2.394, 6.032, 8.638], [9.254, 10.969, 6.018], [1.875, 7.596, 4.09], [5.351, 1.141, 12.326], [7.228, 4.921, 4.87], [12.831, 10.15, 7.342], [0.086, 3.815, 11.244], [5.45, 11.086, 6.768], [9.513, 8.195, 1.379], [8.233, 13.267, 7.968], [0.024, 1.574, 14.045], [8.452, 11.459, 0.192], [3.229, 1.443, 1.585], [1.016, 8.757, 9.805], [2.072, 10.571, 6.608], [0.483, 4.653, 5.849], [3.818, 7.752, 0.842], [10.286, 2.432, 13.472], [1.082, 2.424, 8.517], [6.291, 9.853, 2.653], [3.888, 3.98, 10.943], [11.402, 1.272, 7.653], [12.015, 2.654, 2.353], [3.666, 12.824, 4.103], [5.16, 12.605, 10.038], [12.16, 10.989, 1.871], [0.138, 14.032, 3.024], [8.16, 2.781, 8.067], [10.759, 3.735, 5.524], [12.815, 6.163, 8.729], [11.372, 12.751, 9.741], [9.024, 0.516, 2.205]], "Sb": [[2.201, 10.643, 1.431], [7.78, 7.583, 5.128], [11.365, 9.477, 0.091], [3.371, 13.893, 6.355], [4.863, 5.625, 0.144], [14.12, 12.042, 0.314], [0.905, 2.003, 2.16], [8.812, 4.396, 13.938], [12.213, 6.023, 3.321], [11.77, 0.167, 2.218], [5.442, 7.577, 3.21], [2.928, 1.084, 9.527], [6.272, 4.086, 6.88], [9.393, 5.843, 10.206], [5.821, 7.967, 7.345], [2.336, 13.193, 12.941], [3.856, 10.546, 4.894], [1.459, 12.839, 10.286], [0.541, 7.41, 7.716], [5.163, 12.79, 12.523], [9.793, 9.712, 8.165], [8.115, 8.068, 11.486], [12.394, 0.082, 11.436], [9.983, 7.033, 6.954], [5.679, 6.43, 11.637], [9.43, 9.685, 3.738], [0.207, 9.113, 2.924], [7.408, 4.131, 11.445], [7.837, 12.525, 2.349], [13.662, 3.996, 13.628], [7.127, 9.63, 9.292], [2.146, 8.834, 13.366], [13.069, 1.103, 5.754], [12.969, 7.0, 11.044], [4.362, 2.315, 3.581], [7.464, 0.96, 0.106], [1.293, 5.287, 3.552], [3.463, 10.723, 9.73], [13.175, 7.336, 0.93], [13.375, 10.536, 9.872], [6.623, 0.768, 8.785], [9.539, 12.27, 11.325], [10.106, 4.01, 3.167], [11.65, 8.277, 4.949], [7.392, 9.159, 0.467], [2.461, 3.973, 7.162], [9.56, 1.667, 6.126], [2.916, 1.907, 12.344], [10.269, 2.117, 11.027], [14.094, 11.447, 5.694], [2.024, 5.416, 11.54], [7.239, 12.563, 5.845]]}}, "run_times": ["melt and quench on a learned NEP in LAMMPS, and an anneal on PET-MAD-S 1.6, 6 runs (100 atoms): 863 to 1,186 s each on 4 vCPUs (AMD EPYC).", "r²SCAN+rVV10 relaxation in VASP, 6 runs (100 atoms): 772 to 1,728 s each on 16 vCPUs (AMD EPYC, Intel Xeon).", "r²SCAN response to a field in VASP, 3 runs (100 atoms): 3,052 to 7,864 s each on 16 vCPUs (AMD EPYC).", "r²SCAN+rVV10 elastic constants in VASP, 5 runs (100 atoms): 814 to 1,190 s each on 16 vCPUs (AMD EPYC, Intel Xeon).", "HSE06 levels in VASP, 4 runs (100 atoms): 195 to 302 s each on 16 vCPUs (AMD EPYC).", "r²SCAN optical spectrum in VASP, 4 runs (100 atoms): 480 to 749 s each on 16 vCPUs (AMD EPYC, Intel Xeon).", "r²SCAN response to a field in VASP, with no result: 5,568 s on 16 vCPUs (AMD EPYC).", "r²SCAN+rVV10 elastic constants in VASP, with no result: 1,387 s on 16 vCPUs (AMD EPYC).", "r²SCAN+rVV10 force constants in VASP (100 atoms): 406 s on 16 vCPUs (Intel Xeon)."]}